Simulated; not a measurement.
{"formula": "La2AlN3", "space_group": "C2/c", "property": "band gap", "method": {"name": "HSE06, without phonons or spin–orbit coupling, but for the values that name the coupling", "program": "dft", "known_error": "In our tests on 150 semiconductors to which it gave 1 to 4 eV, HSE06 missed the measured gap by 0.3 eV on average, and was up to about 1 eV too narrow in ionic ones."}, "notes": ["HSE06's band edges were sought on its k-mesh, at points where the ground state's bands lie at or near their edges, and where its own levels pointed to a narrower gap. So a place that symmetry doesn't fix is usually taken from those bands, and is only rough.", "Coordinates of k are in the reciprocal axes of the conventional cell."], "structure": {"cell": {"a": 5.668, "b": 10.857, "c": 11.972, "beta": 92.86}, "sites": [["La", "8f", 0.2434, 0.1053, 0.425], ["La", "8f", 0.2438, 0.206, 0.8502], ["Al", "8f", 0.2363, 0.4994, 0.3347], ["N", "4e", 0, 0.5855, 0.25], ["N", "4e", 0, 0.9995, 0.25], ["N", "8f", 0.178, 0.3285, 0.369], ["N", "8f", 0.2213, 0.0984, 0.0341]], "relaxed_in": "r²SCAN", "starting_structure": "a calculated one from the Alexandria database"}, "values": {"band_gap_eV": 2.57, "gap_type": "indirect", "valence_top_at": "near k = (0.09, 0, −0.22)", "conduction_bottom_at": "zone-boundary point k = (0, 1, 0)", "least_direct_gap_eV": 2.62, "least_direct_gap_at": "near k = (0.02, 1, 0.12)", "band_gap_with_spin_orbit_eV": 2.56}, "ground_state": {"method": "r²SCAN", "program": "dft", "energy_above_hull_meV_per_atom": 0, "band_gap_eV": 2.05, "magnetic_order": "none"}, "notes_on_the_results": {"notes": ["The gap with spin–orbit coupling is HSE06's, less the 0.01 eV that the coupling takes from the gap in r²SCAN on this structure."]}, "run_times": {"this_property": ["HSE06 single point with band energies (24 atoms, 30 k-points, bands at 7 k-points): 39 s on 16 vCPUs (AMD EPYC).", "r²SCAN+SOC single point with band energies (24 atoms, 30 k-points, with a search for the band edges over many further k-points): 47 s on 16 vCPUs (AMD EPYC).", "Together these used 23 vCPU-minutes.", "Of these, the runs added for a study of the band edges with spin–orbit coupling (methods run: r²SCAN+SOC) used 13 vCPU-minutes.", "A calculation may also rest on runs that weren't added for it."]}}